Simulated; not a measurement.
{"formula": "GeSi15", "space_group": "P1", "property": "electric field gradients and quadrupole couplings", "method": {"name": "r²SCAN", "program": "dft", "known_error": "In our tests on 74 crystals, 83 quadrupole couplings of various elements lay typically 10% from the measured ones, and within 25% four times in five, though small ones can be far off."}, "notes": ["The gradients are for atoms at rest. Vzz is the tensor's principal value of largest size. A coupling is the size of eQVzz/h, for the isotope's tabulated quadrupole moment Q (Stone, IAEA, INDC(NDS)-0833, 2021). A site's number counts its element's sites in the structure's order."], "caution": "Some of these results are doubtful; see the notes after them.", "values": {"sites": {"Ge1": {"Vzz_1e21_V_per_m2": -0.23, "asymmetry": 0.61, "Vzz_axis": "towards a neighbouring Si", "isotope": "73Ge", "quadrupole_coupling_size_MHz": 1.07, "highest_NQR_line_MHz": 0.174}, "Ge2": {"Vzz_1e21_V_per_m2": -0.2, "asymmetry": 0.89, "Vzz_axis": "at 13° to its shortest bond (to Si)", "isotope": "73Ge", "quadrupole_coupling_size_MHz": 0.956, "highest_NQR_line_MHz": 0.149}, "Si1": {"Vzz_1e21_V_per_m2": 0.104, "asymmetry": 0.58}, "Si2": {"Vzz_1e21_V_per_m2": 0.86, "asymmetry": 0.07}, "Si3": {"Vzz_1e21_V_per_m2": -0.058, "asymmetry": 0.36}, "Si4": {"Vzz_1e21_V_per_m2": 0.052, "asymmetry": 0.9}, "Si5": {"Vzz_1e21_V_per_m2": 0.83, "asymmetry": 0.02}, "Si6": {"Vzz_1e21_V_per_m2": 0.089, "asymmetry": 0.63}, "Si7": {"Vzz_1e21_V_per_m2": 0.098, "asymmetry": 0.63}, "Si8": {"Vzz_1e21_V_per_m2": 0.8, "asymmetry": 0.04}, "Si9": {"Vzz_1e21_V_per_m2": -0.098, "asymmetry": 0.51}, "Si10": {"Vzz_1e21_V_per_m2": 0.85, "asymmetry": 0.12}, "Si11": {"Vzz_1e21_V_per_m2": 0.095, "asymmetry": 0.7}, "Si12": {"Vzz_1e21_V_per_m2": 0.047, "asymmetry": 0.29}, "Si13": {"Vzz_1e21_V_per_m2": -0.031, "asymmetry": 0.66}, "Si14": {"Vzz_1e21_V_per_m2": -0.09, "asymmetry": 0.67}, "Si15": {"Vzz_1e21_V_per_m2": -0.091, "asymmetry": 0.42}, "Si16": {"Vzz_1e21_V_per_m2": -0.077, "asymmetry": 0.91}, "Si17": {"Vzz_1e21_V_per_m2": 0.068, "asymmetry": 0.34}, "Si18": {"Vzz_1e21_V_per_m2": 0.83, "asymmetry": 0.05}, "Si19": {"Vzz_1e21_V_per_m2": 0.81, "asymmetry": 0.02}, "Si20": {"Vzz_1e21_V_per_m2": -0.142, "asymmetry": 0.37}, "Si21": {"Vzz_1e21_V_per_m2": 0.044, "asymmetry": 0.53}, "Si22": {"Vzz_1e21_V_per_m2": 0.068, "asymmetry": 0.91}, "Si23": {"Vzz_1e21_V_per_m2": 0.071, "asymmetry": 0.62}, "Si24": {"Vzz_1e21_V_per_m2": 0.093, "asymmetry": 0.67}, "Si25": {"Vzz_1e21_V_per_m2": 0.026, "asymmetry": 0.77}, "Si26": {"Vzz_1e21_V_per_m2": -0.096, "asymmetry": 0.34}, "Si27": {"Vzz_1e21_V_per_m2": -0.82, "asymmetry": 0.96}, "Si28": {"Vzz_1e21_V_per_m2": -0.126, "asymmetry": 0.62}, "Si29": {"Vzz_1e21_V_per_m2": 0.073, "asymmetry": 0.35}, "Si30": {"Vzz_1e21_V_per_m2": -0.066, "asymmetry": 0.95}}}, "structure": {"cell": {"a": 8.628, "b": 9.451, "c": 9.45, "alpha": 70.53, "beta": 68.59, "gamma": 68.58}, "sites": [["Ge", "1a", 0, 0, 0], ["Ge", "1a", 0.2509, 0.3141, 0.8117], ["Si", "1a", 0.0006, 0.7513, 0.7488], ["Si", "1a", 0.0007, 0.0014, 0.7457], ["Si", "1a", 0.0007, 0.7504, 0.4994], ["Si", "1a", 0.25, 0.0633, 0.3113], ["Si", "1a", 0.2501, 0.3132, 0.5586], ["Si", "1a", 0.2512, 0.0629, 0.5605], ["Si", "1a", 0.2506, 0.5631, 0.0625], ["Si", "1a", 0.2512, 0.5674, 0.8116], ["Si", "1a", 0.2509, 0.8128, 0.3128], ["Si", "1a", 0.254, 0.8108, 0.0634], ["Si", "1a", 0.5003, 0.1252, 0.1252], ["Si", "1a", 0.5004, 0.3755, 0.124], ["Si", "1a", 0.5001, 0.6249, 0.3754], ["Si", "1a", 0.5, 0.3757, 0.3737], ["Si", "1a", 0.5008, 0.8763, 0.6247], ["Si", "1a", 0.5016, 0.6266, 0.6242], ["Si", "1a", 0.5016, 0.875, 0.8746], ["Si", "1a", 0.504, 0.1233, 0.8754], ["Si", "1a", 0.7469, 0.9364, 0.1905], ["Si", "1a", 0.7496, 0.4391, 0.9369], ["Si", "1a", 0.7494, 0.1887, 0.4371], ["Si", "1a", 0.7493, 0.6875, 0.1875], ["Si", "1a", 0.7506, 0.9382, 0.438], ["Si", "1a", 0.7506, 0.1888, 0.6863], ["Si", "1a", 0.7508, 0.4383, 0.6869], ["Si", "1a", 0.7511, 0.6883, 0.9367], ["Si", "1a", 0.997, 0.2532, 0.0022], ["Si", "1a", 0.9994, 0.2514, 0.2508], ["Si", "1a", 1, 0.5011, 0.4987], ["Si", "1a", 0.9998, 0.5014, 0.2493]], "relaxed_in": "r²SCAN", "starting_structure": "a calculated one from the Open Quantum Materials Database"}, "ground_state": {"method": "r²SCAN", "program": "dft", "energy_above_hull_meV_per_atom": 2, "magnetic_order": "none"}, "notes_on_the_results": {"notes": ["By Löwdin's projections, Ge1's p orbital along the axis of Vzz holds 0.94 electrons, and the two across it 0.94 each on average; Ge2's p orbital along the axis of Vzz holds 0.94 electrons, and the two across it 0.94 each on average. These counts move charge from anions to cations, so they compare only between sites with like neighbours, and to about 0.03 electron. In our tests an imbalance of under 0.2 electron followed the gradient poorly.", "Where the asymmetry is near 1, Vzz's sign and axis say little.", "The remaining notes are on the crystal's structure and ground state.", "At its size, the gap in r²SCAN is typically 20 to 40% too narrow, by our tests, and can be under half the real one."]}, "run_times": {"this_property": ["r²SCAN single point with electric field gradients (32 atoms, 80 k-points): 40 s on 16 vCPUs (AMD EPYC).", "r²SCAN single point (32 atoms, 80 k-points): 50 s on 16 vCPUs (AMD EPYC).", "Together these used 24 vCPU-minutes."]}}